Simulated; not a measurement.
{"formula": "GaAl2Sb3", "space_group": "Cc", "property": "point defect", "of": {"defect": "O on Sb's site", "site": ["Sb", "4a", 0.1244, 0.2489, 0.8752]}, "method": {"name": "HSE06 supercell at one k-point, with the atoms held where r²SCAN+rVV10 left them after a search in PBEsol, and corrected for its size", "program": "VASP 6.6.1, with our DFT code for the band gap and the permittivities, and pydefect 0.10.1 for the correction", "known_error": "Twenty donors' levels were 0.13 eV from measured ones on average, but the eight deeper than 0.1 eV were 0.3 off and the worst 1.2."}, "notes": ["Charges from +1 to −3 were calculated, in a supercell of 48 atoms whose images lie 11.5 Å apart. There, at one mean-value k-point, away from Γ, VASP relaxed 21 defect structures with PBEsol, and then, with r²SCAN+rVV10, the best at each charge that the defect held. A relaxation stops, often at its first step in the second functional, once it is predicted to gain under 4 meV more in the first or 8 meV in the second, and that gain is counted. One that runs out of steps may have up to 50 meV left. The size correction (after Kumagai and Oba) uses a static permittivity of 12.7 to 12.8 by axis. Of three sites it is on the one that is lowest at a charge of +1, by 0.11 and 0.19 eV in PBEsol. Its other charges were started only there, and on another site its levels may differ.", "Only the nearest neighbours are listed, so longer bonds may be left out.", "The remaining notes are on the crystal's structure and ground state.", "The gap in r²SCAN+rVV10 is typically 20 to 30% too narrow, by our tests.", "With spin–orbit coupling a gap in r²SCAN+rVV10 is usually too narrow, so it needn't be nearer the real one than the gap without."], "caution": "Some of these results are doubtful; see the notes after them.", "structure": {"cell": {"a": 7.518, "b": 13.024, "c": 7.519, "beta": 109.38}, "sites": [["Ga", "4a", 0, 0.0828, 0], ["Al", "4a", -0.0003, 0.2496, 0.5], ["Al", "4a", 0.0005, 0.4165, 1.0003], ["Sb", "4a", 0.1244, 0.0826, 0.3736], ["Sb", "4a", 0.1244, 0.2489, 0.8752], ["Sb", "4a", 0.1266, 0.4166, 0.3756]], "relaxed_in": "r²SCAN+rVV10", "starting_structure": "a calculated one from the Alexandria database"}, "values": {"host_band_gap_eV": 1.58, "stable_charges": [1, -1, -3], "transition_levels": [{"charges": "+1/-1", "above_valence_band_eV": 0.67, "below_conduction_band_eV": 0.92}, {"charges": "-1/-3", "above_valence_band_eV": 1.34, "below_conduction_band_eV": 0.24}]}, "ground_state": {"method": "r²SCAN+rVV10", "program": "our DFT code", "energy_above_hull_meV_per_atom": 3, "magnetic_order": "none"}, "notes_on_the_results": {"notes": ["VASP then ran HSE06 on five of the defect's structures and on the perfect cell, with the atoms held. Those are the states that were stable in r²SCAN or might become so, and the hybrid hasn't tested any other charge. The valence-band top is the perfect cell's highest level, moved by r²SCAN's step from its k-point to the true top, and the gap of 1.6 eV is HSE06's by our DFT code. These values leave out spin–orbit coupling, which narrows the ground state's gap by 0.21 eV.", "As the Fermi level rises through the gap, the defect's charge goes from +1 to −1, then −3. (+1/−1) lies 0.67 eV above the valence-band top and 0.92 eV below the conduction-band bottom. It takes more than one electron at once (negative U), and there the charge 0 lies 0.13 eV higher. (−1/−3) lies 1.34 eV above the valence-band top and 0.24 eV below the conduction-band bottom. It takes more than one electron at once (negative U), and there the charge −2 lies 0.21 eV higher.", "Counting from the valence-band top, the study from r²SCAN+rVV10's energies, in the same gap, has (+1/−1) at 0.51 eV; (−1/−3) at 1.30 eV.", "At a charge of +1, it has 3 Al at 1.92 Å, where Sb had 1 Ga at 2.65 Å and 3 Al at 2.66 Å (of which 1 Ga is now 3.92 Å away), and lies 0.7 Å off the site. At a charge of −1, it has 3 Al at 1.86 to 1.94 Å, where Sb had 1 Ga at 2.65 Å and 3 Al at 2.66 Å (of which 1 Ga is now 3.18 Å away), and lies 0.9 Å off the site, and one Al atom has moved 1.2 Å towards the defect's site. At a charge of −3, it has 2 Al at 1.70 Å, where Sb had 1 Ga at 2.65 Å and 3 Al at 2.66 Å (of which 1 Ga is now 3.27 Å away and 1 Al is now 3.47 Å away), and lies 1.3 Å off the site, and one Al atom has moved 2.0 Å towards the defect's site.", "That near the conduction-band bottom, and at so high a charge, (−1/−3) may not lie in the gap at all, given the error of the correction for the cell's size."]}, "run_times": {"this_property": ["Our DFT code, r²SCAN single point, 2 runs (12 atoms): 10 s (3×3×3 k-mesh) and 43 s (5×5×5 k-mesh) on 4 vCPUs.", "Our DFT code, r²SCAN single point with band energies (12 atoms, 3×3×3 k-mesh, bands at 76 k-points): 12 s on 16 vCPUs (Intel Xeon).", "Our DFT code, r²SCAN single point with band energies, 4 runs (12 atoms): from 11 s (3×3×3 k-mesh, bands at 9 k-points) to 20 s (4×4×4 k-mesh, bands at 4 k-points) on 4 vCPUs (AMD EPYC), summing to 67 s.", "Our DFT code, HSE06 single point with band energies (12 atoms, 36 k-points, bands at 2 k-points): 2.2 min on 16 vCPUs (AMD EPYC).", "Our DFT code, r²SCAN DFPT Γ-point phonons, permittivity and Born charges with their ground state (12 atoms, 4×4×4 k-mesh, 6×6×6 k-mesh for the density and further k-points of its own for the field's response): 4.3 min on 16 vCPUs (AMD EPYC).", "pydefect, finite-size charge corrections, 26 runs: 2 to 3 s each on 4 vCPUs, summing to 69 s.", "Its runs, timed or not, include those on the perfect crystal, and the semilocal search for the defect's structures."]}}